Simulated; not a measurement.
{"material": "amorphous Zr₈₅Ta₉La₆ oxide", "nominal_atomic_percent": {"La": 1.99, "O": 66.83, "Ta": 2.99, "Zr": 28.19}, "how_its_cells_were_made": "The learned potential PET-MAD-S 1.6 cooled 6 melts of about 100 atoms (starting temperature 3800 to 4300 K) at 83 to 94 K/ps, with its pressure corrected to DFT's, to 45% of their starting temperature, and then to 300 K in a few ps. VASP, in r²SCAN+rVV10 without spin, then relaxed each glass's atoms and volume at 0 K. Springs kept the hot anions from pairing. So fast a quench leaves more disorder than a real glass has, and the composition may really crystallise or unmix.", "cell": "Number 4 of 6. One cell's values scatter about the glass's.", "atoms_in_the_cell": {"La": 3, "O": 68, "Ta": 3, "Zr": 28}, "structure": {"method": "A learned potential's quench, last relaxed in r²SCAN+rVV10 by our DFT code.", "cubic_cell_side_angstrom": 11.007, "positions_angstrom": {"La": [[9.68, 10.38, 1.69], [1.67, 1.87, 5.88], [3.14, 9.53, 7.43]], "O": [[8.66, 7.91, 1.23], [0.78, 6.03, 5.02], [3.18, 3.52, 6.57], [8.81, 1.2, 0.61], [10.71, 2.79, 10.41], [3.8, 2.15, 10.14], [0.42, 0.46, 8.18], [5.61, 4.23, 9.62], [6.91, 6.64, 4.64], [6.85, 8.65, 2.93], [9.37, 5.01, 10.51], [5.88, 1.07, 0.63], [10.08, 5.39, 7.21], [10.6, 6.47, 2.15], [10.18, 3.67, 2.12], [10.04, 0.19, 3.85], [10.86, 8.52, 0.18], [1.8, 2.27, 1.19], [5.3, 6.43, 10.97], [3.05, 1.48, 3.91], [3.9, 8.29, 5.69], [3.11, 5.13, 10.06], [10.02, 1.82, 5.86], [3.78, 0.58, 6.8], [7.36, 6.04, 2.1], [9.37, 7.84, 6.12], [3.84, 0.32, 1.67], [7.65, 5.3, 8.33], [7.0, 7.35, 7.29], [4.2, 7.78, 8.85], [2.14, 6.5, 7.29], [10.2, 8.59, 3.45], [7.46, 7.49, 10.03], [4.22, 3.91, 1.47], [2.59, 10.76, 9.94], [7.03, 4.29, 5.97], [4.78, 7.03, 2.39], [4.68, 9.79, 3.64], [0.2, 0.2, 10.95], [1.26, 9.91, 2.17], [1.48, 10.65, 5.0], [7.12, 3.55, 1.6], [2.07, 5.16, 2.37], [1.37, 8.58, 8.72], [7.54, 1.22, 8.18], [1.07, 8.45, 6.1], [9.0, 10.44, 9.13], [7.56, 0.38, 3.12], [2.28, 7.97, 3.61], [9.11, 5.48, 4.26], [5.39, 2.75, 7.5], [1.56, 3.19, 8.71], [7.36, 9.96, 0.64], [0.41, 6.18, 9.36], [1.23, 3.35, 4.09], [9.19, 10.41, 6.34], [7.41, 2.65, 10.19], [7.01, 1.23, 5.62], [5.5, 0.03, 9.31], [4.75, 5.36, 7.59], [6.41, 9.82, 7.02], [9.3, 3.06, 8.14], [2.37, 7.33, 0.49], [4.97, 9.35, 0.53], [3.92, 5.91, 4.86], [8.41, 2.92, 3.84], [5.32, 3.83, 3.92], [9.77, 8.09, 8.72]], "Ta": [[2.39, 6.96, 5.32], [4.24, 10.97, 10.79], [8.55, 1.28, 4.56]], "Zr": [[4.88, 4.29, 5.84], [6.01, 10.58, 2.23], [10.73, 4.26, 8.99], [5.64, 3.09, 0.3], [0.08, 7.11, 7.37], [2.7, 3.07, 2.69], [8.62, 7.21, 3.19], [8.14, 8.99, 7.51], [7.17, 3.4, 8.29], [2.76, 10.53, 3.36], [6.53, 7.79, 0.91], [5.76, 0.67, 7.12], [0.04, 9.85, 9.56], [0.06, 4.88, 3.4], [7.47, 0.5, 10.25], [3.66, 5.86, 1.19], [7.15, 4.47, 3.49], [9.05, 3.22, 0.64], [10.68, 9.64, 5.07], [8.18, 5.92, 6.36], [9.45, 7.04, 10.55], [3.67, 3.69, 8.63], [5.87, 6.41, 8.96], [2.48, 6.93, 9.43], [5.23, 7.79, 4.16], [9.57, 1.1, 7.65], [1.45, 1.71, 10.36], [1.03, 7.91, 1.95]]}}, "density": {"method": "The volume that VASP's r²SCAN+rVV10 gave after the learned potential's quench.", "known_error": "It was 4% from the measured density (root mean square) in 45 oxide glasses and dense films.", "g_per_cm3": 5.73}, "thermal_conductivity": {"method": "Calculated by the harmonic theory of Allen and Feldman, in r²SCAN+rVV10 without spin, by our plane-wave PAW DFT code. That relaxed the cell's atoms again at its volume, to 0.003 eV/Å, and found its force constants by perturbation theory, at 500 eV and Γ. They were interpolated to 4×4×4 wavevectors, with the long-ranged forces of the Born charges. A mode's diffusivity sums its couplings to the others by the heat flux, and we gave that sum's delta function a Gaussian's standard deviation of 1.1 meV, which is four spacings of the lower half of the modes. The modes have Bose–Einstein statistics, and the structure is frozen at every temperature. Anharmonicity, the long free paths of sound waves, any electrons' heat and a film's interfaces are left out.", "known_error": "It usually reads low, and it failed its check on films. For about 55 bulk oxide glasses at room temperature, it gave a median 0.8 of the measured value, and 0.65 to 1.1 for eight in ten. About a quarter of those were measured as diffusivities, which we multiplied by our own heat capacities. For 19 oxide and nitride films the median was 0.8 too, but that range was 0.5 to 1.6, and it predicted the changes between one laboratory's films no better than assuming none. In–Zn and In–Ga–Zn oxides read 0.45 to 0.75, and no oxide of Hf or Zr could be checked. Other temperatures are nearly unchecked, and the cold values can be much lower still, as Si₃N₄'s was at 100 K.", "at_300_k_w_per_m_k": 0.952, "along_x_y_and_z_at_300_k_w_per_m_k": [1.0, 0.93, 0.926], "by_temperature_w_per_m_k": {"100 K": 0.462, "150 K": 0.653, "200 K": 0.79, "250 K": 0.885, "300 K": 0.952, "400 K": 1.03, "500 K": 1.08, "600 K": 1.11}}, "dielectric_response": {"method": "Perturbation theory in r²SCAN+rVV10 by our DFT code, on a shifted 2×2×2 mesh, with the ions' part from the harmonic modes at Γ. One soft mode can dominate that part in a cell.", "known_error": "These weren't themselves checked against measurements. In 356 oxide cells both constants were a median 2% above those of a method in VASP, whose static constant erred by about 25% against measured oxides. That one was 1.6 to 1.8 times too high for five of nine films with much La or Zr, and only 0.4 to 0.6 of the four highest measured constants, those of Nb₂O₅, SrTa₂O₆, LaLuO₃ and a bismuth borate.", "electronic_dielectric_constant": 4.57, "static_dielectric_constant": 24.7, "mean_born_charges_e": {"La": 4.44, "O": -2.57, "Ta": 5.95, "Zr": 5.14}}, "run_times": ["r²SCAN+rVV10 relaxation, perturbation theory with a field and Allen–Feldman sums in our DFT code (102 atoms): 604 s on 16 vCPUs (AMD EPYC)."]}